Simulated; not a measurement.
{"formula": "Ca5P4", "space_group": "Cmce", "property": "elastic stiffness", "method": {"name": "r²SCAN, from the stresses under strains of about 1% with the atoms relaxed, at 0 K", "program": "dft", "known_error": "In our tests of r²SCAN on semiconductors and insulators without moments, the bulk modulus was typically 6% from the measured one (167 crystals), and the shear modulus 4%, mostly too high (57)."}, "notes": ["The constants are the independent ones, in Voigt's notation, with x along a and y in the plane of a and b.", "The first three moduli are a polycrystal's, as Hill's means of Reuss's and Voigt's bounds, and they give the sound speeds and the Debye temperature. The hydrostatic bulk modulus is a single crystal's, in the limit of zero pressure. The minimum conductivity is Cahill's estimate of what vibrations alone would carry in the same solid fully disordered, at high temperature, and isn't the crystal's.", "An elastically stable crystal can still have unstable vibrations."], "values": {"bulk_modulus_GPa": 55.4, "shear_modulus_GPa": 34.6, "young_modulus_GPa": 86.0, "poisson_ratio": 0.24, "elastically_stable": true, "elastic_constants_GPa": {"C11": 114, "C12": 23.9, "C13": 25.3, "C22": 116, "C23": 29.3, "C33": 112, "C44": 27.1, "C55": 42.4, "C66": 22.7}, "density_g_per_cm3": 2.56, "hydrostatic_bulk_modulus_GPa": 55.4, "bulk_modulus_bounds_GPa": [55.4, 55.4], "shear_modulus_bounds_GPa": [33.3, 36.0], "universal_anisotropy_index": 0.41, "bulk_over_shear_modulus": 1.6, "young_moduli_along_x_y_z_GPa": [105, 105, 101], "linear_compressibilities_along_x_y_z_per_TPa": [6.24, 5.83, 5.99], "longitudinal_sound_speed_km_per_s": 6.3, "transverse_sound_speed_km_per_s": 3.68, "mean_sound_speed_km_per_s": 4.08, "debye_temperature_K": 425, "minimum_lattice_thermal_conductivity_W_per_m_K": 0.93}, "structure": {"cell": {"a": 14.908, "b": 7.499, "c": 7.533}, "sites": [["Ca", "4a", 0, 0, 0], ["Ca", "16g", 0.147, 0.1688, 0.3364], ["P", "8d", 0.1962, 0, 0], ["P", "8f", 0, 0.1076, 0.6073]], "relaxed_in": "r²SCAN", "starting_structure": "a calculated one from the Open Quantum Materials Database"}, "ground_state": {"method": "r²SCAN", "program": "dft", "energy_above_hull_meV_per_atom": 0, "magnetic_order": "none"}, "notes_on_the_results": {"notes": ["The remaining notes are on the crystal's structure and ground state.", "At its size, the gap in r²SCAN is typically 20 to 40% too narrow, by our tests, and can be under half the real one."]}, "run_times": {"this_property": ["r²SCAN relaxation in a fixed cell for the elastic constants, 7 runs (18 atoms, 144 k-points): from 14 s (1 step) to 39 s (5 steps) on 16 vCPUs (AMD EPYC), summing to 3.2 min.", "r²SCAN single point for the elastic constants (18 atoms, 144 k-points): 11 s on 16 vCPUs (AMD EPYC).", "Together these used 55 vCPU-minutes."]}}